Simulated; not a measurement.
{"formula": "Ti2Ir2PdCuAl2", "space_group": "P-4m2", "property": "relaxed structure and formation energy", "method": {"name": "r²SCAN", "program": "dft", "known_error": "On alloys and other crystals with few anions or none in our tests, it missed measured formation enthalpies by 0.05 eV per atom and volumes by 1.5% on average. Its competing phases and elements may have used any of our builds. Put on one zero, their energies agreed within 0.13 meV per atom in nine of ten, but about one magnetic run in fifty ended in another state."}, "notes": ["The values with spin–orbit coupling rest on a further run, with no atom moved. All the others leave it out.", "The hull is built from a list of measured and predicted phases of these elements, in the same method. Most of those were relaxed by a learned potential and then loosely by DFT, which in a few left the potential's cell as it was.", "In our tests the cohesive energies of 22 transition metals missed by 0.4 eV per atom on average, and a compound carries its elements' errors in proportion.", "The states at the Fermi level are averaged over about 0.1 eV.", "A label such as Ir1 counts that element's sites, in the structure's order.", "Our list of phases has no other structure of this formula, so none was compared."], "values": {"formation_energy_eV_per_atom": -0.814, "energy_above_hull_meV_per_atom": 27, "cohesive_energy_eV_per_atom": 5.66, "band_gap_eV": 0.0, "states_at_fermi_level_per_eV_per_atom": 0.64, "unenhanced_sommerfeld_coefficient_mJ_per_K2_per_mol_of_atoms": 1.5, "density_g_per_cm3": 10.25, "volume_Å3_per_atom": 14.25, "magnetic_order": "none", "formation_energy_with_spin_orbit_eV_per_atom": -0.807, "band_gap_with_spin_orbit_eV": 0.0, "states_at_fermi_level_with_spin_orbit_per_eV_per_atom": 0.63, "dimensions_of_bonding": 3, "is_polar": false, "nearest_neighbours_Å": {"Ir–Al": 2.63, "Ti–Cu": 2.63, "Ti–Ir": 2.63, "Pd–Al": 2.66}, "neighbours": {"Ti": "4 Ir (2 at 2.63 and 2 at 2.66 Å), 2 Cu at 2.63 Å, 2 Pd at 2.66 Å and 6 Al (1 at 2.98, 4 at 3.06 and 1 at 3.10 Å)", "Ir1": "4 Al at 2.66 Å, 4 Ti at 2.66 Å, 2 Cu at 3.04 Å and 4 Pd at 3.06 Å", "Ir2": "4 Ti at 2.63 Å, 4 Al at 2.63 Å, 2 Pd at 3.04 Å and 4 Cu at 3.06 Å", "Pd": "4 Al at 2.66 Å, 4 Ti at 2.66 Å and 6 Ir (2 at 3.04 and 4 at 3.06 Å)", "Cu": "4 Ti at 2.63 Å, 4 Al at 2.63 Å and 6 Ir (2 at 3.04 and 4 at 3.06 Å)", "Al": "4 Ir (2 at 2.63 and 2 at 2.66 Å), 2 Cu at 2.63 Å, 2 Pd at 2.66 Å and 6 Ti (1 at 2.98, 4 at 3.06 and 1 at 3.10 Å)"}, "lowest_mixture_of_other_formulas": [{"formula": "Ti5Ir6Al", "space_group": "Immm", "share_of_atoms": 0.268, "formation_energy_eV_per_atom": -0.998, "structure_is_from": "Alexandria"}, {"formula": "Ti13Ir8Al9", "space_group": "R3m", "share_of_atoms": 0.268, "formation_energy_eV_per_atom": -0.921, "structure_is_by_analogy": true}, {"formula": "PdAl", "space_group": "P2_13", "share_of_atoms": 0.25, "formation_energy_eV_per_atom": -0.926, "structure_is_from": "the Materials Project"}, {"formula": "Cu", "share_of_atoms": 0.125}, {"formula": "Ir2TiAl", "space_group": "I4/mmm", "share_of_atoms": 0.089, "formation_energy_eV_per_atom": -1.078, "structure_is_from": "OQMD"}], "energy_above_that_mixture_meV_per_atom": 27}, "structure": {"cell": {"a": 4.328, "c": 6.087}, "sites": [["Ti", "2g", 0, 0.5, 0.2552], ["Ir", "1a", 0, 0, 0], ["Ir", "1c", 0.5, 0.5, 0.5], ["Pd", "1b", 0.5, 0.5, 0], ["Cu", "1d", 0, 0, 0.5], ["Al", "2g", 0, 0.5, 0.7454]], "relaxed_in": "r²SCAN", "before_relaxation": {"source": "a calculated one from the Open Quantum Materials Database", "space_group": "P-4m2", "cell": {"a": 4.339, "c": 6.138}, "sites": [["Ti", "2g", 0, 0.5, 0.2559], ["Ir", "1a", 0, 0, 0], ["Ir", "1c", 0.5, 0.5, 0.5], ["Pd", "1b", 0.5, 0.5, 0], ["Cu", "1d", 0, 0, 0.5], ["Al", "2g", 0, 0.5, 0.745]]}}, "notes_on_the_results": {"notes": ["DFT reaches this structure both by itself and after a learned potential has taken the relaxation's first steps. No distortion of lower symmetry was looked for, except any that an order of spins or orbitals brings, so the crystal may be unstable against one.", "The formation energy is relative to ω-Ti (lower in r²SCAN than its usual form), fcc Ir, fcc Pd (ferromagnetic in r²SCAN, unlike the real metal; the moments lower that metal by about 10 meV per Pd atom), fcc Cu and fcc Al.", "No lower state came from starting with parallel or opposed spins."]}, "run_times": {"relaxation_and_ground_state": ["The learned potential PET-MAD, first guess at the structure, which DFT may not use (8 atoms): 13 s on 4 vCPUs (AMD EPYC).", "r²SCAN single point, 12 runs: from 9 s (8 atoms, 256 k-points, light settings) to 38 s (16 atoms, 128 k-points, spin-polarised, light settings) on 4 vCPUs (AMD EPYC), summing to 4.1 min.", "r²SCAN relaxation, 2 runs (8 atoms, 7 steps): 18 s (108 k-points) and 32 s (384 k-points) on 4 vCPUs (AMD EPYC).", "r²SCAN relaxation (8 atoms, 768 k-points, 7 steps): 18 s on 16 vCPUs (AMD EPYC).", "r²SCAN single point with band energies (8 atoms, 392 k-points, bands at 193 k-points): 25 s on 4 vCPUs (AMD EPYC).", "r²SCAN single point with density of states (8 atoms, 245 k-points, 1,960-point k-mesh for the density of states): 18 s on 4 vCPUs (AMD EPYC).", "r²SCAN+SOC single point with density of states (8 atoms, 245 k-points, 1,960-point k-mesh for the density of states): 26 s on 16 vCPUs (AMD EPYC).", "Together these used 35 vCPU-minutes."]}}